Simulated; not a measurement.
{"material": "amorphous SiO₂/largely crystalline HfO₂ with an oxide layer of 75% Mg and 25% Ba", "family": "dipole layers between amorphous silica and largely crystalline hafnia", "design": {"dopant": "Mg", "codopant": "Ba", "share": 25}, "added_cations_1e14_per_cm2": {"Ba": 1.81, "Mg": 5.44}, "method": "Learned potentials made this structure. NEP89 quenched the two films, and PET-MAD relaxed them, and then, with every mass set to 25 u, melted the middle of the stack at 5000 K, held it at 3200 K for 4.5 ps, cooled it to 1400 K in 9 ps and then to 100 K, and relaxed it. r²SCAN at 500 eV (PAW, Γ point, dipole correction) then relaxed it for up to 12 steps, towards 0.12 eV/Å. Atoms tagged 0 stayed where the potentials put them, and those tagged 2 moved as one body. The undoped stacks' and crystalline oxides' values were calculated beforehand in the DFT code, with the same PAW files. A threshold shift is the vacuum step of a blank, which is the same stack with a layer of HfO₂, less this stack's.", "check_against_measurements": "This method missed its check: for six elements, differences between mean shifts were 0.32 V off, where 0.25 was allowed and predicting no change gives 0.44. That supports a large change's direction, and not its size. The other quantities are unchecked. No measured shift was compared for Ba.", "limits": "There is no silicon channel, gate metal or fixed charge, and the layer was put at the interface by hand. The potentials have no explicit long-range electrostatics. PET-MAD's energies favour large dipoles more than r²SCAN's do, so it probably exaggerates differences between layers. The slab's free faces can set its gap. The melt's height is fixed by an assumed volume for each oxide, which the added thickness mostly repeats.", "note": "This is one small glass. Its step scatters from glass to glass by 0.6 to 1.2 V, depending on the layer, so only the mean of many is a prediction. A state's shares are as the DFT code divides it among the atoms, and another division would give other shares.", "zero_of_the_shifts": "The blank only adds HfO₂ to HfO₂, which should shift nothing, yet its vacuum step lies 0.26 ± 0.05 V from that of the stack with no layer, for an unknown cause. So the zero of these shifts is unsure by about that much, and those from the blank were mostly more negative than the measured ones.", "threshold_shift_of_all_cells_V": {"mean": -0.705, "standard_error": 0.079, "cells": 128, "mean_from_the_stack_with_no_layer": -0.441}, "r2SCAN": {"vacuum_step_hafnia_less_silica_eV": -1.65, "slab_gap_eV": 4.313, "highest_filled_state_shares": {"Si": 0.03, "O": 0.95, "Hf": 0.0, "Mg": 0.01, "Ba": 0.0}, "lowest_empty_state_shares": {"Si": 0.0, "O": 0.39, "Hf": 0.61, "Mg": 0.0, "Ba": 0.0}, "threshold_shift_V": -0.044, "largest_force_left_eV_per_angstrom": 0.079, "dopants": {"Ba": {"effective_coordination_number": 6.12, "oxygen_bond_angstrom": 2.838, "share_of_its_oxygens_on_Si": 0.83, "share_of_its_oxygens_on_Hf": 0.42}, "Mg": {"effective_coordination_number": 4.16, "oxygen_bond_angstrom": 2.041, "share_of_its_oxygens_on_Si": 0.64, "share_of_its_oxygens_on_Hf": 0.59}}, "Si_O_Si_bridges": 38, "oxygens_on_one_Si": 20, "O_O_bonds": 0}, "structure_from_the_learned_potentials": {"cell_angstrom": [10.5, 10.5, 28.0], "elements": "Si O O O O O Si O O O O O Si Si O Si O O O Si O O O Si O Si Si Si O O Si Si O Si Si Si O O O Si Si O Si O O Si O O O O O Si O Si O O O O Si O Si O Si O O O O O O O O O O O O O O O Hf Hf O O O O O Hf Hf Hf Hf O O O O O O O Hf O Hf Hf O Hf O Hf Hf O O O O O Hf O O O O O O Hf O O O Hf O O Hf Hf O Hf O O Hf O Hf Hf O Hf O O O O O O Hf Hf Mg O O Mg Ba O O O O Mg Mg O O Mg Mg Ba", "tags": "1101111100111111100001001000011101100010000010000010101010100010111001111112221212212121112122112122222122211121121221121211111222122122111222111111111111111111", "positions_angstrom": [[0.696, 5.334, 11.235], [1.959, 8.247, 13.123], [5.498, 1.942, 7.637], [5.557, 5.113, 12.451], [0.216, 10.063, 11.412], [2.959, 7.142, 10.637], [2.291, 6.5, 9.31], [10.374, 9.661, 14.248], [8.62, 5.064, 6.537], [3.021, 6.167, 7.843], [3.466, 0.77, 12.273], [9.798, 4.494, 11.048], [6.554, 9.47, 10.651], [9.4, 0.423, 11.197], [5.127, 7.41, 16.589], [7.756, 1.571, 13.65], [7.27, 3.902, 10.824], [2.45, 4.68, 5.634], [6.457, 4.384, 7.866], [3.416, 8.642, 6.098], [3.221, 0.674, 7.277], [8.248, 5.742, 9.132], [1.993, 8.897, 6.894], [6.089, 3.212, 6.815], [2.008, 8.806, 15.673], [8.752, 9.887, 7.159], [2.376, 6.126, 6.328], [6.188, 8.374, 7.649], [5.011, 3.895, 5.811], [3.64, 1.521, 9.706], [4.615, 6.403, 15.428], [4.432, 1.281, 11.118], [9.232, 0.253, 5.86], [8.337, 5.11, 10.638], [9.793, 6.485, 15.921], [0.744, 7.982, 7.421], [3.233, 3.182, 7.63], [9.786, 8.64, 7.332], [1.136, 7.678, 8.972], [7.53, 5.58, 7.653], [8.826, 3.444, 6.438], [0.48, 1.343, 7.477], [0.002, 1.269, 5.918], [3.533, 9.895, 5.068], [0.206, 6.856, 11.554], [3.462, 3.5, 6.03], [7.404, 2.807, 5.967], [4.726, 8.61, 7.031], [8.807, 0.345, 8.478], [3.287, 2.171, 5.124], [4.978, 2.763, 11.481], [3.953, 1.818, 8.179], [0.442, 5.956, 16.945], [2.821, 0.724, 5.671], [1.708, 4.842, 12.398], [9.991, 2.781, 5.511], [9.0, 1.344, 12.541], [9.069, 2.975, 7.98], [6.171, 3.697, 12.004], [6.768, 6.92, 7.231], [9.789, 1.638, 8.538], [0.836, 6.633, 6.49], [1.02, 8.564, 14.407], [7.237, 9.408, 6.985], [5.665, 0.31, 10.742], [9.939, 1.649, 10.157], [1.358, 0.39, 17.823], [3.229, 7.18, 5.417], [1.272, 0.677, 5.157], [1.45, 5.193, 9.772], [8.378, 1.688, 15.149], [6.283, 8.69, 9.237], [6.502, 10.457, 17.027], [1.232, 3.225, 17.659], [9.32, 1.745, 19.189], [10.131, 5.269, 22.883], [2.074, 5.275, 22.922], [7.642, 3.527, 21.114], [2.72, 1.809, 17.274], [0.926, 0.02, 22.503], [7.836, 7.846, 13.976], [10.168, 3.519, 20.926], [2.075, 8.769, 22.922], [8.746, 5.413, 15.369], [4.875, 5.281, 22.864], [10.183, 10.354, 18.805], [3.506, 8.774, 21.388], [10.111, 3.682, 18.809], [2.347, 5.133, 17.704], [2.944, 7.05, 17.823], [4.877, 1.78, 22.866], [0.992, 5.314, 19.225], [10.168, 7.021, 20.926], [4.917, 7.026, 20.906], [8.926, 5.329, 19.27], [6.418, 1.782, 18.867], [8.759, 5.277, 21.41], [8.977, 7.431, 17.001], [8.758, 1.777, 21.41], [0.926, 7.022, 22.505], [7.644, 7.029, 21.115], [6.167, 0.029, 22.498], [4.876, 8.778, 22.862], [2.447, 9.02, 17.616], [0.927, 3.521, 22.505], [2.388, 0.021, 21.104], [4.916, 3.524, 20.909], [3.179, 2.064, 15.34], [8.666, 3.483, 17.383], [6.187, 8.602, 18.839], [6.168, 3.528, 22.497], [0.867, 8.583, 18.743], [0.067, 7.151, 14.633], [7.316, 5.279, 22.927], [3.804, 1.778, 19.164], [2.39, 3.524, 21.107], [10.131, 8.777, 22.882], [6.409, 6.933, 12.943], [6.224, 3.04, 16.57], [2.078, 1.77, 22.922], [4.532, 7.17, 13.964], [6.168, 7.029, 22.494], [6.177, 5.292, 18.245], [3.852, 0.004, 17.183], [4.875, 7.068, 18.678], [7.269, 4.753, 16.615], [8.953, 8.714, 19.319], [3.507, 1.774, 21.39], [7.318, 1.78, 22.932], [7.64, 0.03, 21.116], [5.208, 3.449, 18.818], [7.316, 8.78, 22.928], [3.506, 5.276, 21.39], [5.266, 10.468, 18.702], [2.387, 7.024, 21.103], [8.758, 8.78, 21.409], [3.76, 8.914, 19.253], [3.318, 5.448, 15.68], [3.794, 3.607, 17.39], [4.915, 0.027, 20.909], [10.136, 1.771, 22.879], [10.166, 0.017, 20.923], [10.169, 6.914, 18.819], [7.772, 1.563, 17.142], [9.378, 7.101, 12.949], [6.025, 8.424, 11.77], [3.816, 5.203, 19.286], [7.732, 8.878, 17.685], [1.364, 2.048, 12.924], [7.992, 6.235, 11.788], [8.107, 9.949, 10.884], [5.823, 5.283, 15.215], [6.877, 2.897, 13.264], [1.285, 8.472, 11.206], [4.482, 3.619, 15.517], [6.938, 0.183, 13.722], [9.022, 10.402, 17.207], [8.463, 9.655, 14.533], [2.95, 6.523, 12.625], [4.494, 10.113, 14.492]]}, "structure_after_r2SCAN": {"cell_angstrom": [10.5, 10.5, 28.0], "elements": "Si O O O O O Si O O O O O Si Si O Si O O O Si O O O Si O Si Si Si O O Si Si O Si Si Si O O O Si Si O Si O O Si O O O O O Si O Si O O O O Si O Si O Si O O O O O O O O O O O O O O O Hf Hf O O O O O Hf Hf Hf Hf O O O O O O O Hf O Hf Hf O Hf O Hf Hf O O O O O Hf O O O O O O Hf O O O Hf O O Hf Hf O Hf O O Hf O Hf Hf O Hf O O O O O O Hf Hf Mg O O Mg Ba O O O O Mg Mg O O Mg Mg Ba", "tags": "1101111100111111100001001000011101100010000010000010101010100010111001111112221212212121112122112122222122211121121221121211111222122122111222111111111111111111", "positions_angstrom": [[0.74, 5.196, 11.165], [2.08, 8.158, 12.938], [5.498, 1.942, 7.637], [5.633, 5.015, 12.342], [0.267, 9.964, 11.292], [3.01, 7.044, 10.57], [2.286, 6.436, 9.279], [10.604, 9.665, 14.142], [8.62, 5.064, 6.537], [3.021, 6.167, 7.843], [3.482, 0.607, 12.198], [9.843, 4.358, 10.97], [6.604, 9.426, 10.633], [9.471, 0.35, 11.112], [5.267, 7.28, 16.367], [7.882, 1.484, 13.554], [7.317, 3.756, 10.732], [2.45, 4.68, 5.634], [6.457, 4.384, 7.866], [3.416, 8.642, 6.098], [3.221, 0.674, 7.277], [8.276, 5.701, 9.114], [1.993, 8.897, 6.894], [6.089, 3.212, 6.815], [2.236, 8.642, 15.453], [8.752, 9.887, 7.159], [2.376, 6.126, 6.328], [6.188, 8.374, 7.649], [5.011, 3.895, 5.811], [3.661, 1.512, 9.701], [4.798, 6.237, 15.222], [4.448, 1.196, 11.091], [9.232, 0.253, 5.86], [8.387, 4.968, 10.565], [10.012, 6.242, 15.675], [0.744, 7.982, 7.421], [3.233, 3.182, 7.63], [9.786, 8.64, 7.332], [1.134, 7.636, 8.968], [7.53, 5.58, 7.653], [8.826, 3.444, 6.438], [0.48, 1.343, 7.477], [0.002, 1.269, 5.918], [3.533, 9.895, 5.068], [0.261, 6.721, 11.493], [3.462, 3.5, 6.03], [7.404, 2.807, 5.967], [4.726, 8.61, 7.031], [8.807, 0.345, 8.478], [3.287, 2.171, 5.124], [5.013, 2.643, 11.544], [3.953, 1.818, 8.179], [0.682, 5.718, 16.666], [2.821, 0.724, 5.671], [1.763, 4.714, 12.314], [9.991, 2.781, 5.511], [9.108, 1.276, 12.454], [9.069, 2.975, 7.98], [6.241, 3.588, 11.94], [6.768, 6.92, 7.231], [9.789, 1.638, 8.538], [0.836, 6.633, 6.49], [1.183, 8.495, 14.232], [7.237, 9.408, 6.985], [5.699, 0.253, 10.709], [10.002, 1.615, 10.132], [1.632, 0.145, 17.624], [3.229, 7.18, 5.417], [1.272, 0.677, 5.157], [1.458, 5.11, 9.686], [8.589, 1.582, 15.01], [6.296, 8.64, 9.238], [6.79, 10.254, 16.82], [1.481, 2.976, 17.376], [9.538, 1.482, 18.854], [10.402, 5.011, 22.603], [2.345, 5.016, 22.643], [7.913, 3.268, 20.835], [2.979, 1.56, 17.027], [1.197, -0.239, 22.223], [7.969, 7.746, 13.893], [10.439, 3.26, 20.646], [2.346, 8.51, 22.643], [9.033, 5.182, 14.978], [5.146, 5.022, 22.584], [10.43, 10.076, 18.509], [3.777, 8.515, 21.108], [10.378, 3.438, 18.533], [2.601, 4.88, 17.442], [3.159, 6.793, 17.614], [5.148, 1.522, 22.586], [1.233, 5.054, 18.949], [10.439, 6.762, 20.647], [5.188, 6.767, 20.626], [9.176, 5.067, 19.021], [6.679, 1.57, 18.636], [9.03, 5.018, 21.131], [9.078, 7.014, 16.805], [9.029, 1.518, 21.13], [1.197, 6.763, 22.225], [7.915, 6.77, 20.835], [6.438, -0.23, 22.218], [5.147, 8.52, 22.582], [2.718, 8.776, 17.371], [1.198, 3.262, 22.225], [2.659, -0.238, 20.825], [5.187, 3.266, 20.63], [3.398, 1.838, 15.1], [8.946, 3.316, 17.113], [6.434, 8.367, 18.596], [6.439, 3.269, 22.218], [1.081, 8.314, 18.4], [0.216, 7.112, 14.486], [7.587, 5.02, 22.647], [4.077, 1.545, 18.892], [2.661, 3.266, 20.828], [10.402, 8.518, 22.602], [6.53, 6.822, 12.859], [6.479, 2.904, 16.39], [2.349, 1.512, 22.642], [4.619, 7.034, 13.796], [6.439, 6.77, 22.215], [6.435, 5.129, 17.964], [4.119, -0.228, 16.923], [5.129, 6.833, 18.427], [7.557, 4.596, 16.35], [9.198, 8.454, 19.038], [3.778, 1.515, 21.111], [7.59, 1.522, 22.653], [7.911, -0.228, 20.836], [5.475, 3.242, 18.52], [7.587, 8.521, 22.648], [3.777, 5.017, 21.11], [5.523, 10.242, 18.441], [2.658, 6.765, 20.823], [9.029, 8.521, 21.129], [4.016, 8.679, 18.994], [3.565, 5.204, 15.452], [4.046, 3.358, 17.118], [5.186, -0.232, 20.629], [10.407, 1.512, 22.599], [10.437, -0.242, 20.644], [10.402, 6.648, 18.552], [8.057, 1.36, 16.995], [9.461, 6.846, 12.91], [6.112, 8.378, 11.769], [4.081, 4.936, 19.012], [7.96, 8.613, 17.427], [1.393, 1.825, 13.004], [8.057, 6.076, 11.73], [8.151, 9.906, 10.828], [6.097, 5.226, 14.995], [6.984, 2.82, 13.213], [1.32, 8.372, 11.088], [4.741, 3.397, 15.247], [7.086, 0.094, 13.63], [9.278, 10.124, 16.899], [8.663, 9.576, 14.44], [3.018, 6.396, 12.493], [4.654, 9.882, 14.22]]}, "run_times": ["melt and quench of 2 cells with the learned potential PET-MAD, 64 runs (160 atoms): 1,922 to 4,741 s each on 4 vCPUs (AMD EPYC, Intel Xeon).", "r²SCAN relaxation, 128 runs (160 atoms): 96 to 1,049 s each on 16 vCPUs (AMD EPYC, Intel Xeon).", "HSE06 single point, 4 runs (160 atoms): 416 to 700 s each on 16 vCPUs (AMD EPYC, Intel Xeon)."]}